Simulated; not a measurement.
{"title": "Electromigration: the electrons' wind on Si as it jumps into a vacancy of CoSi2", "method": "Plane-wave PAW DFT, at 570 eV with a Fermi–Dirac smearing of 0.1 eV and no spin–orbit coupling, in a cell of 81 sites at the cold lattice. r²SCAN relaxed this named jump's ends, from shaken starts, and its path, by a nudged elastic band of five images that also tried three routes to the side, and searched its start and top for lower electronic states. Other routes through the crystal weren't searched here. On a spline through that band, and with no further relaxation, 11 images (half of them by symmetry) gave self-consistent Hamiltonians on 5×5×5 k-points, which the program projected on s, p and d orbitals on 2×2×2. The highest energy is that of a parabola through the top three. The wind is from our own script, and not from that program. It sets each Hamiltonian into the infinite crystal, solves for the scattered waves at the Fermi level (broadened by 0.06 eV) to all orders, fills them as a current would with one relaxation time for all, and sums their work on the atom and its yielding neighbours. Between images it interpolates the Hamiltonians by a cubic, and takes more points of that wherever the force peaks. PBEsol, RPBE and LAK take the same path, scaled to each one's own volume of the crystal, and start from the same spin state. This is a jump in the bulk, whereas atoms in a thin line mostly move along its boundaries and faces. LAK's energies aren't given.", "our tests": "From cells of 64 sites to ones of 108 or 125, r²SCAN's K changed by 1 to 11% for the own atoms of Al, Cu and Mo, by 9 µΩ·cm (over half of a value near zero) for Rh's, and by 40% for Ni in NiAl. From about 100 sites to twice as many, it changed by 7% for that jump and by 4% for one of Al in CuAl2. Twice as many images changed it by 2% or less for Mn in Cu and Nb in Al3Nb, by 3 and 12 µΩ·cm (17% and nearly all, of values near zero) for Ir in IrAl and Rh in RhSi, and by 6 to 48% for Co in Cu, Rh, Ir, W and Co2Si, whose electronic state seems to switch on the way. A band of 11 images changed it by at most 5% in five crooked jumps, and twice the broadening raised Mo's by 11%. On unrelaxed jumps in PBEsol, a rough second route through the program's own linear response gave the force at the top within about 15% in Cu and Al and 35% in Mo. The single relaxation time is untested, and matters most where electrons and holes nearly cancel.", "lab check": "This method missed its lab check. Against 14 firmly measured effective charges times resistivities, nearly all in noble or simple metals, the main method had the wrong sign in 1 (sodium, whose cold cell distorted), and erred by a factor of 1.7 on average, with a wrong sign counted as tenfold. Against 14 less certain ones it had the wrong sign in 4, and the factor was 3.3. In transition metals its sign was wrong in 3 of 4. Most measurements include the direct force, and laboratories differ severalfold. We found none for Ru, Mo, Rh, Ir, W or a compound.", "host": {"formula": "CoSi2", "structure": "fluorite", "space group": "Fm-3m (225)", "a, b and c in r²SCAN, Å": [5.316, 5.316, 5.316]}, "jump": {"sites": "from the Si site to another", "length, Å": 2.66, "in units of a, b and c": [0.0, 0.0, 0.5], "its path, in r²SCAN": "With its copies this jump leads through the whole crystal."}, "result": {"about": "K is the current's work over the whole jump, divided by the jump's length, the charge e and the current density. It's negative where the atom is pushed along the electrons' flow, towards the anode, and K over the metal's resistivity is the wind's part of this jump's effective charge Z*. The field's direct force isn't in it. An element's measured Z* combines all the jumps that carry it through the crystal, and a solute's also has the flow of vacancies around it.", "the wind's coefficient K, in µΩ·cm, for a current along the jump": {"r²SCAN": 315, "PBEsol": 297, "RPBE": 308, "LAK": 333}, "K with the Fermi level 0.05 eV lower and higher, in r²SCAN": [296, 335], "direction": "As calculated, with the current along the jump, the wind pushes it against the electrons' flow in each method, and their range is 11% of their mean. K's real sign may be the opposite, since this method often had the wrong sign against the few, uncertain measurements in transition metals. This record's doubts may reach the sign too.", "the size of its mean force at 10 MA/cm², in r²SCAN, eV/µm": 0.32, "the highest energy over the start, with no current, eV": {"r²SCAN": 1.88, "PBEsol": 1.69, "RPBE": 1.6}, "rates": {"about": "The common logarithm of (kT/h) exp(−E/kT), per second, for this jump once the vacancy is there, with the highest energy as E. The prefactor is assumed, so it may be a power of ten or two off. In our tests, larger cells changed such barriers by up to 7%, or by up to about 2.5 powers of ten at 105 °C.", "105 °C": {"r²SCAN": -12.2, "PBEsol": -9.6, "RPBE": -8.4}, "400 °C": {"r²SCAN": -0.9, "PBEsol": 0.5, "RPBE": 1.2}}}, "along the path, in r²SCAN": {"the atom's progress along the jump at each image, Å": [-0.04, 0.12, 0.35, 0.64, 0.98, 1.33, 1.68, 2.02, 2.31, 2.53, 2.7], "energy at each image, eV": [0.0, 0.13, 0.52, 1.13, 1.68, 1.88, 1.68, 1.13, 0.52, 0.13, 0.0], "K in each stretch between images, µΩ·cm": [421, 415, 379, 261, 168, 167, 261, 379, 417, 421], "its nearest atoms in r²SCAN, Å": {"at the start": ["4 Co at 2.29", "1 Si at 2.62", "4 Si at 2.65"], "at the top": ["2 Co at 2.12"]}, "the whole defect's resistivity, µΩ·cm per at.%": {"by our script, with Ziman's formula, along the jump": {"at the start": 20.4, "at the middle image": 28.6}, "at the start, as a mean over directions": {"by that formula": 20.4, "by the program's own solver, in r²SCAN": 19.7}}}, "doubts": ["Some of these results are doubtful; see the notes after them."], "series": ["The electrons' wind on the host atoms in conductors for wiring"], "structures, in r²SCAN": {"crystal": {"primitive vectors, Å": [[0.0, 2.658, 2.658], [2.658, 0.0, 2.658], [2.658, 2.658, 0.0]], "atoms, Å": ["Co 0 0 0", "Si 1.329 1.329 1.329", "Si 3.987 3.987 3.987"], "supercell, in primitive vectors": [[3, 0, 0], [0, 3, 0], [0, 0, 3]]}, "the jump's two sites, Å": [[1.329, 1.329, 1.329], [1.329, 1.329, 3.987]], "the atom and its nearest at the start, from its first site": ["Si 0 0.001 -0.037", "Co -1.256 1.256 1.404", "Co 1.257 -1.257 1.403", "Co -1.334 -1.333 -1.337", "Co 1.334 1.334 -1.337", "Si 0 0.001 -2.654", "Si 0.001 2.649 0.012", "Si -2.649 -0.001 0.011", "Si 2.649 0 0.011", "Si -0.002 -2.649 0.011", "Si -2.617 2.617 0.041", "Si 2.617 -2.617 0.041", "Si -2.659 0.003 -2.656", "Si -0.002 2.658 -2.658", "Si 0.002 -2.658 -2.656", "Si 2.657 -0.002 -2.657", "Si 2.656 2.657 0.002", "Si -2.656 -2.657 0.003"], "the atom and its nearest at the top, from its first site": ["Si 0.328 0.328 1.328", "Co 1.431 -1.484 1.332", "Co -1.484 1.43 1.326", "Co 1.192 1.194 -1.068", "Co 1.194 1.192 3.726", "Si -0.074 2.751 2.631", "Si 2.752 -0.075 0.027", "Si -0.076 2.753 0.026", "Si 2.754 -0.074 2.632", "Si 0.044 -2.739 0.002", "Co -1.237 -1.237 -1.193", "Si -2.739 0.044 2.656", "Si -2.742 0.044 0.001", "Co -1.237 -1.238 3.85", "Si 0.044 -2.741 2.657", "Si 2.642 2.643 2.606", "Si 2.644 2.644 0.051", "Co 4.035 1.306 1.328", "Co 1.305 4.034 1.327", "Si 0 0.001 -2.657", "Si 0.001 0.001 5.315"]}, "notes_on_the_results": {"doubts": ["Even the cell's outer half moves by 0.07 Å (rms), so the strain fills the cell. "]}, "run_times": ["r²SCAN relaxation of the perfect crystal (3 atoms): 4 s on 8 vCPUs (AMD EPYC).", "r²SCAN relaxations and nudged elastic band in the DFT code (80 atoms): 1,277 s on 16 vCPUs (AMD EPYC).", "r²SCAN single points along a jump, with their models in local orbitals, in the DFT code (80 atoms): 1,352 s on 16 vCPUs (Intel Xeon).", "PBEsol stresses of the perfect crystal, for its volume, in the DFT code (3 atoms): 7 s on 8 vCPUs (AMD EPYC).", "PBEsol single points along a jump, with their models in local orbitals, in the DFT code (80 atoms): 704 s on 16 vCPUs (AMD EPYC).", "RPBE stresses of the perfect crystal, for its volume, in the DFT code (3 atoms): 8 s on 8 vCPUs (AMD EPYC).", "RPBE single points along a jump, with their models in local orbitals, in the DFT code (80 atoms): 1,583 s on 16 vCPUs (Intel Xeon).", "LAK stresses of the perfect crystal, for its volume, in the DFT code (3 atoms): 12 s on 8 vCPUs (AMD EPYC).", "LAK single points along a jump, with their models in local orbitals, in the DFT code (80 atoms): 1,000 s on 16 vCPUs (AMD EPYC).", "r²SCAN residual resistivity in the DFT code (80 atoms): 97 s on 16 vCPUs (AMD EPYC)."]}